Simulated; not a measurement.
{"formula": "SrCaCu2Ga2", "space_group": "P-3m1", "property": "Bader charges", "method": {"name": "r²SCAN, with Bader's analysis of the density", "program": "our DFT code", "known_error": "In our tests on over 100 crystals, our DFT code's and VASP's mean charges of an element differed by 0.01 e in the median, and by about 0.3 e at most, in perchlorates, where our DFT code's match a calculation with all the electrons."}, "notes": ["A Bader charge is not an oxidation state: in a salt it's usually smaller, and in an alloy it also counts how the atoms share the space.", "Our own script averages the atoms' charges, and gives any maximum of the density on a bond between two like atoms of a non-metal or metalloid to those atoms.", "Electrons between the atoms, as in an electride, count as an atom's unless the density has a maximum there."], "structure": {"cell": {"a": 4.325, "c": 8.146}, "sites": [["Sr", "1a", 0, 0, 0], ["Ca", "1b", 0, 0, 0.5], ["Cu", "2d", "1/3", "2/3", 0.2759], ["Ga", "2d", "1/3", "2/3", 0.7259]], "relaxed_in": "r²SCAN", "starting_structure": "a calculated one from the Alexandria database"}, "values": {"mean_charges_e": {"Sr": 1.36, "Ca": 1.37, "Cu": -0.75, "Ga": -0.62}, "mean_basin_volumes_Å3": {"Sr": 20.4, "Ca": 13.7, "Cu": 23.1, "Ga": 25.9}}, "ground_state": {"method": "r²SCAN", "program": "our DFT code", "energy_above_hull_meV_per_atom": 62, "magnetic_order": "none"}, "run_times": {"this_property": ["Our DFT code, r²SCAN single point with Bader charges (6 atoms, 882 k-points): 23 s on 4 vCPUs (AMD EPYC)."]}}